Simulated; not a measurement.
{"step": "cyclo[C(CH2CH3)CH2CH2CH2CH2]* → cyclo[C(CH2CH3)CH2CH2CH2CH]* + H*", "face": "Ru(10-15)", "about": "Part of a network of reactions for the thermal atomic layer deposition of Ru on itself. The slab was cut from the crystal at rev-vdW-DF2's lattice (a = 2.711, c = 4.276 Å), and is 7.2 Å thick, with its lowest 50% of atoms held. It has narrow (0001) terraces, between steps of both close-packed sorts. In rev-vdW-DF2's tests of this slab with Cl, CO and an adatom, a finer k-mesh than the energies' moved an energy of adsorption by up to 0.01 eV (0.6%), a wider cell (where the site was the same) by 0.01 eV (0.6%), and more held layers by 0.13 eV (7.0%), where the percentages are of those energies' mean size.", "method": "Plane-wave PAW DFT in our DFT code. rev-vdW-DF2 made the structures and vibrations, from starts that learned potentials proposed, and r²SCAN+rVV10, optB88-vdW and RPBE are single points on those structures. optB88-vdW is close kin to rev-vdW-DF2, so their agreement shows little, and RPBE has no dispersion, so it binds large fragments too weakly. A star marks what is adsorbed. Each fragment is alone in its cell on a clean face, where a film that grows is crowded and rough. Energies are electronic, with no zero-point energy unless they say so. The slab is Ru80, with its lowest 40 atoms held, in a cell of 1.35 nm² by 25 Å, with a dipole correction. Its k-mesh is 2×2 shifted for structures and 3×3 for energies, which are extrapolated from a Gaussian smearing of 0.2 eV. Each energy had a search for lower electronic states. rev-vdW-DF2's also tested for a magnet, and the other methods have spin only where it found one. Wavenumbers are with the slab held still, so by the reduced mass the stretch of a bond to one of its atoms is too low, by up to about half where that atom is much the lighter. Reactants and products are each at their lowest found, and apart, from runs that aren't among those timed here. Atoms count as bonded within 1.22 times the sum of their covalent radii plus 0.1 Å, and hollows of different stacking aren't told apart.", "search": "The learned potential PET-MAD began 18 scans and 40 guesses with the bonds half made, and refined the lowest, which it also tried at 24 other places. Another learned potential climbed from 32 copies of the lowest tops. DFT tried 3 of the lowest paths, and a lower one may exist. Moves between sites and conformers are taken to be faster than the step. One calculator jumped between all these structures, which is the likely cause of any warning on its trajectory's energy.", "known_errors": ["Against 15 barriers of small molecules on Ru, Rh, Ir and NiAl, derived from measurements (three are those of functionals that match molecular beams, one of them RPBE), the mean absolute error was 0.41 eV (46% of the mean size) in rev-vdW-DF2, 0.50 (55%) in r²SCAN+rVV10, 0.35 (39%) in optB88-vdW and 0.16 (18%) in RPBE. On average rev-vdW-DF2 put the 7 from the gas 0.56 eV (77%) too low, the 5 splittings on the surface 0.29 eV (31%) too low and the 3 recombinations 0.28 eV (22%) too high. In rev-vdW-DF2, 29 differences between them of over 0.2 eV (0.87 on average) were 58% off, and 86% had the right sign. So rev-vdW-DF2 missed our pass mark (0.2 eV and 25%, with differences under 50% off and 85% right in sign). RPBE met it. Trends between faces are barely tested. No measured case had a halogen, a precursor or a large ligand, or was on Mo or a silicide.", "A random 162 steps were searched again on PET-MAD alone, about three times as hard and from another seed. In rev-vdW-DF2 its top was over 0.1 eV lower (about 14% of a typical barrier) in 24, and that much higher in 11. Only 10 of the lower ones were converged saddles that lead to the products, and those were at most 0.5 eV lower.", "As a test of the program alone, VASP made r²SCAN+rVV10 single points on the same structures for 1099 steps of smaller fragments without spin. Its barriers differed from our DFT code's by a mean 0.004 eV (0.6% of their mean size), and by at most 0.03."], "outcome": "The top is a saddle that was converged on DFT's forces, with a negative curvature along its mode. DFT relaxations from its two sides gave the structures before and after it. Those could stop at 0.05 eV/Å, so either may be a shelf and no true minimum.", "top_above_the_reactants_eV": {"rev-vdW-DF2": 0.04, "r²SCAN+rVV10": 0.05, "optB88-vdW": 0.07, "RPBE": 0.08, "range": "0.04 eV, of values near zero (0.03 eV without RPBE)"}, "reaction_energy_eV": {"rev-vdW-DF2": -0.78, "r²SCAN+rVV10": -0.89, "optB88-vdW": -0.71, "RPBE": -0.67, "range": "0.22 eV, 29% of their mean size (0.18 eV without RPBE)", "signs": "agree"}, "rates": {"about": "By transition-state theory, at kT/h over the highest in free energy of the top and the two sides, with no tunnelling, diffusion or count of equivalent paths. Where two fragments meet, a constant is per site, and is to be multiplied by both coverages. The adsorbate's atoms vibrate harmonically on a rigid slab, with imaginary modes and those under 50 cm⁻¹ raised to that, which understates the entropy of what is loosely bound.", "°C": [200, 300, 400], "forward": {"rev-vdW-DF2_zero_point_change_to_the_top_eV": -0.09, "rev-vdW-DF2_prefactor_over_the_top_at_300_°C_per_s": "8.1e+12", "log10_rate_constant_per_s": {"rev-vdW-DF2": [13.0, 13.1, 13.1], "r²SCAN+rVV10": [13.0, 13.1, 13.1], "optB88-vdW": [13.0, 13.1, 13.1], "RPBE": [12.9, 13.0, 13.0], "range": [0.1, 0.1, 0.1], "range_without_RPBE": [0.0, 0.0, 0.0]}}, "backward": {"rev-vdW-DF2_zero_point_change_to_the_top_eV": 0.01, "rev-vdW-DF2_prefactor_over_the_top_at_300_°C_per_s": "1.2e+13", "log10_rate_constant_per_s": {"rev-vdW-DF2": [3.9, 5.5, 6.7], "r²SCAN+rVV10": [2.6, 4.5, 5.9], "optB88-vdW": [4.6, 6.2, 7.2], "RPBE": [5.0, 6.4, 7.4], "range": [2.4, 1.9, 1.5], "range_without_RPBE": [2.0, 1.7, 1.3]}}}, "in_rev-vdW-DF2": {"apart": {"cyclo[C(CH2CH3)CH2CH2CH2CH2]*": "C to 1 Ru (×2); H to 1 Ru", "cyclo[C(CH2CH3)CH2CH2CH2CH]*": "H to 1 Ru (×2); C to 1 Ru (×2); C to 2 Ru", "H*": "H to 2 Ru"}, "along_the_path": {"before": {"eV_against_the_top_on_the_structures_mesh": -0.04, "parting_C9–H10_Å": 1.23, "bonded": "C to 1 Ru (×2); H to 1 Ru"}, "top": {"eV_against_the_top_on_the_structures_mesh": 0.0, "parting_C9–H10_Å": 1.44, "bonded": "C to 1 Ru (×2); H to 1 Ru (×2)"}, "after": {"eV_against_the_top_on_the_structures_mesh": -0.28, "parting_C9–H10_Å": 2.19, "bonded": "C to 1 Ru (×2); H to 2 Ru; H to 1 Ru"}}, "at_the_top": {"bonds_to_the_slab_Å": {"C8–Ru(s)": [2.16], "C9–Ru(s)": [2.26], "H10–Ru(s)": [1.74], "H16–Ru(s)": [2.02]}, "own_bonds_Å": {"C1–C5": 1.52, "C5–C8": 1.51, "C8–C9": 1.47, "C9–C12": 1.53, "C12–C15": 1.53, "C8–C18": 1.53, "C15–C18": 1.53}, "bader_charge_e": -0.15, "bader_charges_e": {"C1": 0.02, "C5": 0.06, "C8": -0.12, "C9": -0.12, "C12": 0.04, "C15": 0.04, "C18": 0.04}, "work_function_eV": {"clean": 4.87, "with_it": 4.12}, "d_band_centre_of_the_bonded_atoms_when_clean_eV": -1.32, "largest_move_of_a_slab_atom_Å": 0.1, "wavenumbers_cm-1": "692i 51 56 65 112 165 179 203 225 280 320 372 407 510 575 604 674 730 798 821 839 893 918 943 980 1004 1032 1035 1065 1080 1133 1156 1166 1192 1197 1233 1240 1277 1282 1331 1353 1384 1403 1407 1416 1428 1432 1628 2600 2608 2833 2858 2864 2917 2966 2967 2979 2987 2993 3014", "structure_Å": "C1 0.00 0.00 2.48; H2 0.52 -0.67 3.18; H3 0.27 1.04 2.72; H4 0.41 -0.22 1.47; C5 -1.51 -0.21 2.52; H6 -2.02 0.60 1.92; H7 -1.87 -0.03 3.55; C8 -1.97 -1.59 2.08; C9 -3.40 -1.85 1.89; H10 -3.88 -2.03 0.54; H11 -4.10 -1.01 2.05; C12 -3.76 -3.17 2.56; H13 -4.50 -3.77 2.01; H14 -4.18 -2.95 3.56; C15 -2.41 -3.89 2.73; H16 -2.19 -4.57 1.85; H17 -2.39 -4.59 3.57; C18 -1.37 -2.77 2.84; H19 -0.37 -3.06 2.50; H20 -1.27 -2.47 3.91; Ru(s) -2.26 -1.84 -0.05; Ru(s) -1.93 -4.57 -0.15"}}, "run_times": ["a search for a fragment's poses with the learned potential PET-MAD (100 atoms): 590 s on 16 vCPUs (AMD EPYC).", "a search for a step's saddles with the learned potential PET-MAD (100 atoms): 843 s on 16 vCPUs (Intel Xeon).", "rev-vdW-DF2 search for a saddle and its ends in our DFT code, with the learned potential PET-MAD choosing the steps (100 atoms): 1,083 s on 16 vCPUs (AMD EPYC).", "rev-vdW-DF2 relaxation of a slab in our DFT code (80 atoms): 45 s on 16 vCPUs (AMD EPYC).", "rev-vdW-DF2 single point on a slab in our DFT code, with a search for lower electronic states, 3 runs (80 to 100 atoms): 31 to 1,790 s each on 16 vCPUs (AMD EPYC, Intel Xeon).", "r²SCAN+rVV10 single point on a slab in our DFT code, with a search for lower electronic states, 2 runs (80 to 100 atoms): 170 to 259 s each on 16 vCPUs (AMD EPYC).", "optB88-vdW single point on a slab in our DFT code, with a search for lower electronic states, 2 runs (80 to 100 atoms): 45 to 255 s each on 16 vCPUs (AMD EPYC, Intel Xeon).", "RPBE single point on a slab in our DFT code, with a search for lower electronic states, 2 runs (80 to 100 atoms): 39 to 93 s each on 16 vCPUs (AMD EPYC).", "searches for saddles and their ends with a learned potential, and not DFT (100 atoms): 26 s on one shared H100.", "rev-vdW-DF2 force constants of an adsorbate by finite differences in our DFT code, 4 runs (100 atoms): 620 to 1,087 s each on 16 vCPUs (AMD EPYC, Intel Xeon)."]}